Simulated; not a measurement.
{"series": "Crystals in P6_3/mmc with 6+6 Pd and 2+2 X in the primitive cell: Hall coefficients", "what_changes": "the element X, and at times its site or the structure's type", "about": "These values are gathered from the members' own records, and the series may have further members that aren't given here. A pair of members is compared in the methods that have both. The methods disagree on it if two put it in opposite orders, each by more than any stated margin, and it's otherwise too close to tell if one is within that margin. Signs are counted likewise. A percentage is null where the mean size is within the margin. Agreement between methods doesn't show that they're right.", "quantities": [{"quantity": "the mean weak-field Hall coefficient at 295 K, for equal mean free paths, in 1e-10 m³/C", "methods_and_checks": ["Plane-wave PAW DFT, on perfect crystals at zero pressure, some of which may really be disordered, or stable only at another pressure or temperature. The main method is r²SCAN. Every method takes the main one's 0 K lattice. The transport is semiclassical, and the scattering isn't calculated: all states are assumed to have equal paths. The mean is a third of the Hall tensor's trace, and is negative for electrons. Our Hall coefficients missed their lab check, which was fixed beforehand for equal paths. In 15 nonmagnetic compounds at room temperature, two of them silicides and none an aluminide, the main method's differed from the measured ones by a median 59%, with one sign wrong, and 5 of 14 elements' signs were wrong too. For equal times the compounds' differed by 57%, with no sign wrong. With the phonons' own scattering they differed by 39%, with no sign wrong, in the 14 that gave a value. Most of the measurements are of films or were read off figures, and three doubtful ones were left out. Other studies of three of our worst misses, which we looked for only afterwards, differ from those used by up to tenfold and lie nearer to ours, so these figures may overstate our errors up to twofold."], "members": [{"member": "TiPd3 (P6_3/mmc)", "r²SCAN": 6.52, "PBEsol": 5.8, "LAK": 6.42, "HSE06": 8.44, "r²SCAN with spin–orbit coupling": 6.81}, {"member": "ZrPd3 (P6_3/mmc)", "note": "For a field along at least one axis, the Hall coefficient's sign depends on the scattering.", "r²SCAN": 4.68, "PBEsol": 5.01, "LAK": 4.9, "HSE06": 4.68, "r²SCAN with spin–orbit coupling": 4.64}, {"member": "HfPd3 (P6_3/mmc)", "note": "For a field along at least one axis, the Hall coefficient's sign depends on the scattering. In r²SCAN its bands' parts of the mean Hall coefficient for equal paths nearly cancel, so unequal scattering could change even its sign.", "r²SCAN": 3.62, "PBEsol": 4.15, "LAK": 3.8, "HSE06": 3.22, "r²SCAN with spin–orbit coupling": 3.11}], "agreement": {"margin": 0.05, "all methods": {"on_each_member's_sign": {"agree": 3, "disagree": 0}, "on_each_pair's_order": {"agree": 3, "disagree": 0}}, "PBEsol against r²SCAN": {"on_each_member's_sign": {"agree": 3, "disagree": 0}, "on_each_pair's_order": {"agree": 3, "disagree": 0}, "mean_difference": 0.0467, "mean_absolute_difference_as_percent_of_the_mean_size": 10.7, "mean_absolute_difference_in_changes_between_members_as_percent_of_their_mean_size": 43.1}, "LAK against r²SCAN": {"on_each_member's_sign": {"agree": 3, "disagree": 0}, "on_each_pair's_order": {"agree": 3, "disagree": 0}, "mean_difference": 0.1, "mean_absolute_difference_as_percent_of_the_mean_size": 3.4, "mean_absolute_difference_in_changes_between_members_as_percent_of_their_mean_size": 11.0}, "HSE06 against r²SCAN": {"on_each_member's_sign": {"agree": 3, "disagree": 0}, "on_each_pair's_order": {"agree": 3, "disagree": 0}, "mean_difference": 0.507, "mean_absolute_difference_as_percent_of_the_mean_size": 15.7, "mean_absolute_difference_in_changes_between_members_as_percent_of_their_mean_size": 80.0}, "r²SCAN with spin–orbit coupling against r²SCAN": {"on_each_member's_sign": {"agree": 3, "disagree": 0}, "on_each_pair's_order": {"agree": 3, "disagree": 0}, "mean_difference": -0.0867, "mean_absolute_difference_as_percent_of_the_mean_size": 5.7, "mean_absolute_difference_in_changes_between_members_as_percent_of_their_mean_size": 27.6}}}, {"quantity": "the mean weak-field Hall coefficient at 295 K, for equal relaxation times, in 1e-10 m³/C", "methods_and_checks": ["Plane-wave PAW DFT, on perfect crystals at zero pressure, some of which may really be disordered, or stable only at another pressure or temperature. The main method is r²SCAN. Every method takes the main one's 0 K lattice. The transport is semiclassical, and the scattering isn't calculated: all states are assumed to have equal times. The mean is a third of the Hall tensor's trace, and is negative for electrons. Our Hall coefficients missed their lab check, which was fixed beforehand for equal paths. In 15 nonmagnetic compounds at room temperature, two of them silicides and none an aluminide, the main method's differed from the measured ones by a median 59%, with one sign wrong, and 5 of 14 elements' signs were wrong too. For equal times the compounds' differed by 57%, with no sign wrong. With the phonons' own scattering they differed by 39%, with no sign wrong, in the 14 that gave a value. Most of the measurements are of films or were read off figures, and three doubtful ones were left out. Other studies of three of our worst misses, which we looked for only afterwards, differ from those used by up to tenfold and lie nearer to ours, so these figures may overstate our errors up to twofold."], "members": [{"member": "TiPd3 (P6_3/mmc)", "r²SCAN": 29.8, "PBEsol": 35.2, "LAK": 25.0, "HSE06": 26.3, "r²SCAN with spin–orbit coupling": 30.3}, {"member": "ZrPd3 (P6_3/mmc)", "note": "For a field along at least one axis, the Hall coefficient's sign depends on the scattering.", "r²SCAN": 16.2, "PBEsol": 19.4, "LAK": 14.0, "HSE06": 13.5, "r²SCAN with spin–orbit coupling": 16.3}, {"member": "HfPd3 (P6_3/mmc)", "note": "For a field along at least one axis, the Hall coefficient's sign depends on the scattering. In r²SCAN its bands' parts of the mean Hall coefficient for equal paths nearly cancel, so unequal scattering could change even its sign.", "r²SCAN": 15.3, "PBEsol": 18.8, "LAK": 13.2, "HSE06": 12.8, "r²SCAN with spin–orbit coupling": 15.0}], "agreement": {"margin": 0.05, "all methods": {"on_each_member's_sign": {"agree": 3, "disagree": 0}, "on_each_pair's_order": {"agree": 3, "disagree": 0}}, "PBEsol against r²SCAN": {"on_each_member's_sign": {"agree": 3, "disagree": 0}, "on_each_pair's_order": {"agree": 3, "disagree": 0}, "mean_difference": 4.03, "mean_absolute_difference_as_percent_of_the_mean_size": 19.7, "mean_absolute_difference_in_changes_between_members_as_percent_of_their_mean_size": 15.2}, "LAK against r²SCAN": {"on_each_member's_sign": {"agree": 3, "disagree": 0}, "on_each_pair's_order": {"agree": 3, "disagree": 0}, "mean_difference": -3.03, "mean_absolute_difference_as_percent_of_the_mean_size": 14.8, "mean_absolute_difference_in_changes_between_members_as_percent_of_their_mean_size": 18.6}, "HSE06 against r²SCAN": {"on_each_member's_sign": {"agree": 3, "disagree": 0}, "on_each_pair's_order": {"agree": 3, "disagree": 0}, "mean_difference": -2.9, "mean_absolute_difference_as_percent_of_the_mean_size": 14.2, "mean_absolute_difference_in_changes_between_members_as_percent_of_their_mean_size": 6.9}, "r²SCAN with spin–orbit coupling against r²SCAN": {"on_each_member's_sign": {"agree": 3, "disagree": 0}, "on_each_pair's_order": {"agree": 3, "disagree": 0}, "mean_difference": 0.1, "mean_absolute_difference_as_percent_of_the_mean_size": 1.5, "mean_absolute_difference_in_changes_between_members_as_percent_of_their_mean_size": 5.5}}}, {"quantity": "the transverse magnetoresistance at 295 K, in 10 T and for a path of 10 nm, in %", "methods_and_checks": ["Plane-wave PAW DFT, on perfect crystals at zero pressure, some of which may really be disordered, or stable only at another pressure or temperature. The main method is r²SCAN. Every method takes the main one's 0 K lattice. The transport is semiclassical, and the scattering isn't calculated: all states are assumed to have equal paths. It's a mean over three axes at right angles, and has no lab check."], "members": [{"member": "TiPd3 (P6_3/mmc)", "r²SCAN": 0.72, "PBEsol": 0.86, "LAK": 0.65, "HSE06": 0.58, "r²SCAN with spin–orbit coupling": 0.75}, {"member": "ZrPd3 (P6_3/mmc)", "r²SCAN": 0.79, "PBEsol": 0.78, "LAK": 0.78, "HSE06": 0.77, "r²SCAN with spin–orbit coupling": 0.79}, {"member": "HfPd3 (P6_3/mmc)", "r²SCAN": 0.81, "PBEsol": 0.82, "LAK": 0.82, "HSE06": 0.79, "r²SCAN with spin–orbit coupling": 0.81}], "agreement": {"margin": 0.01, "all methods": {"on_each_member's_sign": {"agree": 3, "disagree": 0}, "on_each_pair's_order": {"agree": 1, "disagree": 2}}, "PBEsol against r²SCAN": {"on_each_member's_sign": {"agree": 3, "disagree": 0}, "on_each_pair's_order": {"agree": 1, "disagree": 2}, "mean_difference": 0.0467, "mean_absolute_difference_as_percent_of_the_mean_size": 6.9, "mean_absolute_difference_in_changes_between_members_as_percent_of_their_mean_size": 166.7}, "LAK against r²SCAN": {"on_each_member's_sign": {"agree": 3, "disagree": 0}, "on_each_pair's_order": {"agree": 3, "disagree": 0}, "mean_difference": -0.0233, "mean_absolute_difference_as_percent_of_the_mean_size": 3.9, "mean_absolute_difference_in_changes_between_members_as_percent_of_their_mean_size": 88.9}, "HSE06 against r²SCAN": {"on_each_member's_sign": {"agree": 3, "disagree": 0}, "on_each_pair's_order": {"agree": 3, "disagree": 0}, "mean_difference": -0.06, "mean_absolute_difference_as_percent_of_the_mean_size": 7.8, "mean_absolute_difference_in_changes_between_members_as_percent_of_their_mean_size": 133.3}, "r²SCAN with spin–orbit coupling against r²SCAN": {"on_each_member's_sign": {"agree": 3, "disagree": 0}, "on_each_pair's_order": {"agree": 3, "disagree": 0}, "mean_difference": 0.01, "mean_absolute_difference_as_percent_of_the_mean_size": 1.3, "mean_absolute_difference_in_changes_between_members_as_percent_of_their_mean_size": 33.3}}}]}